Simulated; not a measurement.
{"formula": "C17H15BrO", "space_group": "P-1", "property": "Bader charges", "method": {"name": "r²SCAN+rVV10, with Bader's analysis of the density", "program": "our DFT code", "known_error": "In our tests on over 100 crystals, our DFT code's and VASP's mean charges of an element differed by 0.01 e in the median, and by about 0.3 e at most, in perchlorates, where our DFT code's match a calculation with all the electrons."}, "notes": ["Sites are numbered by element in the order of the structure's list, and are given only where an element's atoms differ by 0.05 e or more.", "A Bader charge is not an oxidation state: in a salt it's usually smaller, and in an alloy it also counts how the atoms share the space.", "Our own script averages the atoms' charges, and gives any maximum of the density on a bond between two like atoms of a non-metal or metalloid to those atoms.", "The remaining notes are on the crystal's structure and ground state.", "In a crystal of molecules, the gap in r²SCAN+rVV10 was typically 35 to 45% narrower than by G₀W₀ in our tests."], "values": {"mean_charges_e": {"C": 0.03, "H": 0.05, "O": -1.19, "Br": -0.11}, "charges_of_unlike_sites_e": {"C1": -0.03, "C2": 0.99, "C3": -0.14, "C4": -0.05, "C5": -0.05, "C6": 0.0, "C7": -0.02, "C8": -0.02, "C9": -0.02, "C10": 0.01, "C11": -0.06, "C12": -0.05, "C13": -0.01, "C14": -0.02, "C15": -0.02, "C16": -0.01, "C17": -0.04, "H1": 0.08, "H2": 0.03, "H3": 0.03, "H4": 0.05, "H5": 0.05, "H6": 0.02, "H7": 0.02, "H8": 0.06, "H9": 0.07, "H10": 0.1, "H11": 0.1, "H12": 0.09, "H13": 0.01, "H14": 0.02, "H15": 0.08}, "mean_basin_volumes_Å3": {"C": 10.3, "H": 6.4, "O": 17.9, "Br": 35.1}}, "structure": {"cell": {"a": 5.832, "b": 7.495, "c": 15.595, "alpha": 100.08, "beta": 98.55, "gamma": 96.67}, "sites": [["C", "2i", 0.0032, 0.3186, 0.3761], ["C", "2i", 0.0332, 0.7193, 0.5359], ["C", "2i", 0.0466, 0.3925, 0.2115], ["C", "2i", 0.1511, 0.2338, 0.6075], ["C", "2i", 0.1674, 0.2424, 0.5229], ["C", "2i", 0.1728, 0.6769, 0.7742], ["C", "2i", 0.1906, 0.9699, 0.1265], ["C", "2i", 0.1926, 0.7116, 0.691], ["C", "2i", 0.2218, 0.3877, 0.3594], ["C", "2i", 0.2438, 0.4269, 0.2769], ["C", "2i", 0.2919, 0.2128, 0.7612], ["C", "2i", 0.3203, 0.9347, 0.283], ["C", "2i", 0.3249, 0.1863, 0.6727], ["C", "2i", 0.3557, 0.9107, 0.1952], ["C", "2i", 0.4097, 0.2006, 0.9214], ["C", "2i", 0.4486, 0.1677, 0.8274], ["C", "2i", 0.4751, 0.8867, 0.3484], ["H", "2i", -0.0107, 0.266, 0.6294], ["H", "2i", 0.0411, 0.0171, 0.1532], ["H", "2i", 0.1261, 0.8591, 0.0692], ["H", "2i", 0.1388, 0.2711, 0.7782], ["H", "2i", 0.1685, 0.9948, 0.3], ["H", "2i", 0.2779, 0.0823, 0.1012], ["H", "2i", 0.2627, 0.2758, 0.9288], ["H", "2i", 0.3239, 0.7029, 0.8267], ["H", "2i", 0.3267, 0.2207, 0.4969], ["H", "2i", 0.3605, 0.7654, 0.6771], ["H", "2i", 0.3758, 0.4148, 0.4108], ["H", "2i", 0.4112, 0.4844, 0.264], ["H", "2i", 0.3725, 0.0715, 0.944], ["H", "2i", 0.4351, 0.7209, 0.0338], ["H", "2i", 0.4416, 0.9064, 0.4157], ["O", "2i", 0.2298, 0.7198, 0.5157], ["Br", "2i", 0.0791, 0.4387, 0.0975]], "relaxed_in": "r²SCAN+rVV10", "starting_structure": "a measured one from the Crystallography Open Database"}, "ground_state": {"method": "r²SCAN+rVV10", "program": "our DFT code", "energy_above_hull_meV_per_atom": 170, "magnetic_order": "none"}, "notes_on_the_results": {"notes": ["The remaining notes are on the crystal's structure and ground state.", "Its volume ends 8% smaller than in the measured structure from which it began. The calculation leaves out thermal and zero-point expansion."]}, "run_times": {"this_property": ["Our DFT code, r²SCAN+rVV10 single point with Bader charges (68 atoms, 70 k-points): 28 s on 16 vCPUs (Intel Xeon)."]}}